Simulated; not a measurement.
{"material": "amorphous SiO₂/largely crystalline HfO₂ with an oxide layer of 50% Ba and 50% In, at 3.6×10¹⁴ cations/cm²", "family": "thinner and thicker dipole layers between amorphous silica and largely crystalline hafnia", "design": {"dopant": "Ba", "codopant": "In", "share": 50, "cations": 4}, "added_cations_1e14_per_cm2": {"Ba": 1.81, "In": 1.81}, "method": "Learned potentials made this structure. NEP89 quenched the two films, and PET-MAD relaxed them, and then, with every mass set to 25 u, melted the middle of the stack at 5000 K, held it at 3200 K for 4.5 ps, cooled it to 1400 K in 9 ps and then to 100 K, and relaxed it. r²SCAN at 500 eV (PAW, Γ point, dipole correction) then relaxed it for up to 12 steps, towards 0.12 eV/Å. Atoms tagged 0 stayed where the potentials put them, and those tagged 2 moved as one body. The undoped stacks' and crystalline oxides' values were calculated beforehand in the DFT code, with the same PAW files. A threshold shift is the vacuum step of a blank, which is the same stack with a layer of HfO₂, less this stack's. The blank's layer has as many cations as this one. What HSE06 adds to the blank is taken from a blank with eight. No cell was tested for whether bonds still join the silica to the hafnia.", "check_against_measurements": "At this dose the method failed its check. With La, Al and Y, mean shifts from the blank were 0.165 V off, where predicting no shift gives 0.166, though the three came out in the measured order. From the stack with no layer, which wasn't the check's zero, they were 0.05 V off. The measured values were interpolated or scaled from other doses, and the other elements and quantities are unchecked at this one. No measured shift was compared for Ba. No measured shift was compared for In.", "limits": "There is no silicon channel, gate metal or fixed charge, and the layer was put at the interface by hand. The potentials have no explicit long-range electrostatics. PET-MAD's energies favour large dipoles more than r²SCAN's do, so it probably exaggerates differences between layers. The slab's free faces can set its gap. The melt's height is fixed by an assumed volume for each oxide, which the added thickness mostly repeats.", "note": "This is one small glass. Its step scatters from glass to glass by 0.6 to 1.2 V, depending on the layer, so only the mean of many is a prediction. A state's shares are as the DFT code divides it among the atoms, and another division would give other shares.", "zero_of_the_shifts": "The blank only adds HfO₂ to HfO₂, which should shift nothing, yet its vacuum step lies 0.21 ± 0.05 V from that of the stack with no layer, for an unknown cause. So the zero of these shifts is unsure by about that much, and those from the blank were mostly more negative than the measured ones.", "threshold_shift_of_all_cells_V": {"mean": -0.468, "standard_error": 0.082, "cells": 128, "mean_from_the_stack_with_no_layer": -0.255}, "r2SCAN": {"vacuum_step_hafnia_less_silica_eV": -0.623, "slab_gap_eV": 3.558, "highest_filled_state_shares": {"O": 0.96, "Si": 0.01, "Hf": 0.03, "In": 0.0, "Ba": 0.0}, "lowest_empty_state_shares": {"O": 0.58, "Si": 0.09, "Hf": 0.04, "In": 0.28, "Ba": 0.01}, "threshold_shift_V": -0.824, "largest_force_left_eV_per_angstrom": 0.11, "dopants": {"Ba": {"effective_coordination_number": 3.92, "oxygen_bond_angstrom": 2.677, "share_of_its_oxygens_on_Si": 0.33, "share_of_its_oxygens_on_Hf": 0.78}, "In": {"effective_coordination_number": 4.47, "oxygen_bond_angstrom": 2.13, "share_of_its_oxygens_on_Si": 0.8, "share_of_its_oxygens_on_Hf": 0.5}}, "Si_O_Si_bridges": 42, "oxygens_on_one_Si": 12, "O_O_bonds": 0}, "structure_from_the_learned_potentials": {"cell_angstrom": [10.5, 10.5, 28.0], "elements": "O Si O O O O Si O O O Si O O Si O O Si Si Si O O Si O O O Si Si O Si O O O Si O O Si Si O O Si O Si O Si O O O O Si Si O O Si O O Si O O Si O O O O O O O Si O O O Si O O O Hf O O O O O Hf O O Hf O O Hf O O O Hf O O O Hf O O O Hf O Hf O O O O O O O O O O O Hf O O Hf Hf Hf O O Hf O O Hf Hf Hf Hf Hf Hf Hf O O O Hf Hf Hf O O O O O O Hf O In O O O Ba Ba In O O", "tags": "010010001011001101110100101100110100100110001000000100100001011101101111112212221112112212212112212111222112122222112122222121222111111121111212111111111", "positions_angstrom": [[7.891, 5.193, 6.379], [9.315, 1.405, 10.696], [6.822, 0.282, 8.109], [1.609, 0.13, 8.06], [1.747, 2.322, 10.202], [0.536, 1.276, 5.938], [8.693, 3.921, 7.043], [8.406, 7.182, 8.08], [3.44, 8.756, 11.86], [0.491, 7.145, 7.973], [8.447, 5.037, 9.972], [7.954, 1.796, 9.892], [2.058, 3.404, 5.429], [9.74, 7.282, 9.019], [7.029, 5.783, 9.744], [6.762, 8.5, 9.893], [4.563, 2.6, 8.318], [2.062, 7.97, 11.403], [1.902, 2.816, 15.517], [8.149, 5.804, 13.593], [5.439, 8.671, 7.812], [9.697, 9.012, 11.385], [3.94, 5.146, 5.29], [1.858, 6.798, 5.7], [6.802, 7.974, 14.233], [4.308, 0.776, 5.989], [7.611, 7.197, 13.043], [0.797, 8.987, 11.72], [6.03, 9.64, 8.963], [7.02, 7.79, 5.906], [5.377, 10.019, 12.768], [3.194, 0.837, 11.858], [7.302, 1.797, 8.375], [9.66, 8.674, 9.807], [4.41, 7.724, 5.545], [0.564, 7.515, 6.376], [6.21, 7.022, 10.35], [9.622, 7.086, 5.748], [4.414, 2.258, 5.24], [2.82, 3.59, 10.375], [9.062, 0.008, 11.543], [1.221, 1.483, 8.862], [6.127, 2.892, 8.416], [3.434, 6.524, 6.026], [2.795, 3.348, 18.578], [3.928, 3.719, 7.363], [5.436, 10.142, 5.632], [4.317, 1.161, 7.581], [8.194, 6.815, 6.5], [3.628, 3.622, 5.774], [8.135, 2.38, 7.091], [2.75, 3.778, 11.975], [0.884, 2.815, 6.358], [3.536, 6.479, 7.636], [10.27, 1.094, 9.421], [1.424, 10.497, 6.438], [8.848, 4.271, 8.604], [2.868, 0.084, 5.701], [5.616, 8.594, 6.196], [9.672, 6.127, 10.135], [0.703, 9.109, 6.119], [4.672, 6.72, 9.991], [6.393, 7.012, 11.962], [4.946, 10.274, 10.055], [10.112, 3.799, 6.27], [4.124, 2.828, 9.835], [3.265, 6.462, 9.23], [1.507, 2.741, 7.875], [2.634, 5.006, 9.64], [8.808, 8.116, 12.4], [4.279, 10.21, 11.588], [2.277, 7.627, 9.814], [3.193, 0.847, 19.118], [7.024, 0.835, 19.137], [10.148, 0.603, 21.23], [8.401, 9.987, 20.943], [6.955, 8.581, 18.315], [6.649, 9.665, 22.755], [8.399, 7.263, 20.751], [8.396, 2.013, 20.744], [9.209, 4.116, 13.116], [2.246, 1.598, 16.596], [10.095, 5.862, 19.11], [4.898, 8.517, 22.332], [9.715, 8.566, 18.51], [10.033, 0.712, 19.144], [1.397, 8.519, 22.336], [1.397, 4.74, 20.946], [3.107, 3.607, 14.741], [4.897, 9.988, 20.941], [8.397, 3.264, 22.33], [7.935, 6.647, 16.675], [8.398, 4.738, 20.944], [4.689, 9.287, 15.765], [8.401, 6.938, 18.579], [3.149, 1.972, 22.699], [3.152, 7.223, 22.708], [10.031, 2.298, 11.866], [6.648, 5.852, 21.235], [1.37, 6.765, 17.4], [8.388, 10.185, 18.09], [10.432, 3.252, 18.63], [4.895, 4.74, 20.944], [6.644, 7.224, 22.703], [6.647, 1.972, 22.698], [3.16, 5.894, 19.119], [8.044, 3.094, 14.251], [4.894, 7.264, 20.748], [1.009, 2.005, 14.398], [4.895, 2.013, 20.744], [10.144, 1.971, 22.702], [1.397, 9.988, 20.943], [3.147, 0.603, 21.229], [1.394, 7.266, 20.753], [5.222, 6.742, 16.782], [8.295, 2.587, 18.707], [8.399, 8.516, 22.334], [1.315, 4.859, 18.194], [3.146, 9.665, 22.756], [1.394, 2.016, 20.746], [4.896, 3.264, 22.33], [10.149, 9.663, 22.759], [10.145, 7.221, 22.712], [3.531, 10.3, 17.179], [10.147, 5.854, 21.238], [1.276, 8.232, 18.6], [1.396, 3.266, 22.332], [6.649, 0.601, 21.228], [3.146, 5.854, 21.236], [6.636, 8.172, 16.308], [3.927, 6.418, 14.049], [6.468, 3.41, 18.32], [7.968, 9.681, 16.195], [2.456, 5.174, 13.497], [4.736, 7.01, 18.645], [4.661, 2.481, 18.691], [6.647, 4.412, 22.757], [6.608, 6.093, 19.18], [0.53, 4.698, 13.634], [4.871, 1.283, 17.193], [3.532, 8.637, 18.416], [10.147, 4.412, 22.76], [1.29, 1.651, 18.505], [3.146, 4.412, 22.759], [1.613, 1.928, 12.496], [8.555, 1.539, 17.144], [8.389, 4.188, 11.292], [1.898, 6.632, 12.212], [6.349, 4.631, 15.621], [7.678, 0.642, 14.192], [4.627, 8.303, 13.827], [1.187, 3.985, 16.414], [1.496, 10.002, 17.67]]}, "structure_after_r2SCAN": {"cell_angstrom": [10.5, 10.5, 28.0], "elements": "O Si O O O O Si O O O Si O O Si O O Si Si Si O O Si O O O Si Si O Si O O O Si O O Si Si O O Si O Si O Si O O O O Si Si O O Si O O Si O O Si O O O O O O O Si O O O Si O O O Hf O O O O O Hf O O Hf O O Hf O O O Hf O O O Hf O O O Hf O Hf O O O O O O O O O O O Hf O O Hf Hf Hf O O Hf O O Hf Hf Hf Hf Hf Hf Hf O O O Hf Hf Hf O O O O O O Hf O In O O O Ba Ba In O O", "tags": "010010001011001101110100101100110100100110001000000100100001011101101111112212221112112212212112212111222112122222112122222121222111111121111212111111111", "positions_angstrom": [[7.891, 5.193, 6.379], [9.327, 1.402, 10.689], [6.822, 0.282, 8.109], [1.609, 0.13, 8.06], [1.782, 2.284, 10.196], [0.536, 1.276, 5.938], [8.693, 3.921, 7.043], [8.406, 7.182, 8.08], [3.49, 8.716, 11.86], [0.491, 7.145, 7.973], [8.446, 5.024, 9.973], [7.953, 1.776, 9.892], [2.058, 3.404, 5.429], [9.74, 7.282, 9.019], [7.03, 5.758, 9.709], [6.772, 8.486, 9.873], [4.563, 2.6, 8.318], [2.113, 7.926, 11.43], [2.047, 2.634, 15.459], [8.269, 5.736, 13.509], [5.439, 8.671, 7.812], [9.761, 9.005, 11.369], [3.94, 5.146, 5.29], [1.858, 6.798, 5.7], [6.935, 7.883, 14.188], [4.308, 0.776, 5.989], [7.715, 7.125, 12.982], [0.853, 8.956, 11.717], [6.03, 9.64, 8.963], [7.02, 7.79, 5.906], [5.466, 9.925, 12.754], [3.284, 0.811, 11.89], [7.302, 1.797, 8.375], [9.699, 8.683, 9.788], [4.41, 7.724, 5.545], [0.564, 7.515, 6.376], [6.229, 7.004, 10.325], [9.622, 7.086, 5.748], [4.414, 2.258, 5.24], [2.831, 3.577, 10.36], [9.127, -0.003, 11.532], [1.221, 1.483, 8.862], [6.127, 2.892, 8.416], [3.434, 6.524, 6.026], [3.037, 3.102, 18.505], [3.928, 3.719, 7.363], [5.436, 10.142, 5.632], [4.317, 1.161, 7.581], [8.194, 6.815, 6.5], [3.628, 3.622, 5.774], [8.135, 2.38, 7.091], [2.784, 3.765, 11.949], [0.884, 2.815, 6.358], [3.536, 6.479, 7.636], [10.262, 1.112, 9.394], [1.424, 10.497, 6.438], [8.848, 4.271, 8.604], [2.868, 0.084, 5.701], [5.616, 8.594, 6.196], [9.66, 6.129, 10.135], [0.703, 9.109, 6.119], [4.684, 6.696, 9.991], [6.466, 6.966, 11.93], [4.963, 10.262, 10.059], [10.112, 3.799, 6.27], [4.141, 2.823, 9.834], [3.276, 6.442, 9.232], [1.507, 2.741, 7.875], [2.636, 4.983, 9.61], [8.884, 8.08, 12.355], [4.34, 10.161, 11.614], [2.288, 7.592, 9.833], [3.442, 0.599, 19.036], [7.263, 0.564, 19.056], [10.388, 0.328, 21.154], [8.64, 9.712, 20.867], [7.17, 8.316, 18.265], [6.888, 9.39, 22.678], [8.639, 6.988, 20.675], [8.636, 1.739, 20.667], [9.295, 4.028, 13.08], [2.424, 1.406, 16.51], [10.308, 5.571, 19.036], [5.137, 8.242, 22.256], [9.952, 8.287, 18.466], [10.248, 0.456, 19.064], [1.637, 8.244, 22.259], [1.637, 4.466, 20.869], [3.214, 3.391, 14.59], [5.137, 9.713, 20.864], [8.637, 2.99, 22.253], [8.141, 6.395, 16.597], [8.638, 4.463, 20.867], [4.908, 9.074, 15.748], [8.634, 6.655, 18.506], [3.389, 1.697, 22.623], [3.392, 6.948, 22.632], [10.08, 2.295, 11.832], [6.888, 5.577, 21.158], [1.602, 6.545, 17.36], [8.632, 9.891, 18.041], [10.677, 2.973, 18.51], [5.135, 4.465, 20.868], [6.884, 6.949, 22.626], [6.887, 1.698, 22.621], [3.412, 5.65, 19.044], [8.184, 3.003, 14.252], [5.134, 6.99, 20.672], [1.054, 1.861, 14.394], [5.135, 1.739, 20.667], [10.384, 1.696, 22.626], [1.637, 9.714, 20.866], [3.387, 0.328, 21.152], [1.634, 6.992, 20.677], [5.427, 6.506, 16.717], [8.53, 2.298, 18.617], [8.639, 8.242, 22.258], [1.559, 4.629, 18.151], [3.386, 9.39, 22.679], [1.634, 1.741, 20.669], [5.136, 2.99, 22.253], [10.389, 9.388, 22.682], [10.385, 6.946, 22.635], [3.731, 10.084, 17.117], [10.387, 5.58, 21.161], [1.523, 8.003, 18.554], [1.636, 2.992, 22.255], [6.889, 0.326, 21.151], [3.386, 5.58, 21.16], [6.859, 7.919, 16.261], [4.05, 6.303, 14.01], [6.718, 3.138, 18.235], [8.258, 9.36, 16.157], [2.532, 5.099, 13.517], [4.972, 6.791, 18.584], [4.898, 2.234, 18.625], [6.887, 4.138, 22.681], [6.841, 5.828, 19.1], [0.613, 4.594, 13.61], [5.072, 1.08, 17.09], [3.749, 8.405, 18.359], [10.387, 4.137, 22.683], [1.514, 1.391, 18.444], [3.385, 4.138, 22.683], [1.693, 1.9, 12.503], [8.765, 1.245, 17.043], [8.403, 4.148, 11.271], [1.965, 6.592, 12.254], [6.44, 4.402, 15.581], [7.903, 0.519, 14.346], [4.776, 8.185, 13.796], [1.427, 3.86, 16.341], [1.709, 9.774, 17.595]]}, "run_times": ["melt and quench of 2 cells with the learned potential PET-MAD, 64 runs (153 atoms): 2,117 to 4,718 s each on 4 vCPUs (AMD EPYC, Intel Xeon).", "r²SCAN relaxation, 128 runs (153 atoms): 93 to 873 s each on 16 vCPUs (AMD EPYC, Intel Xeon).", "HSE06 single point, 4 runs (153 atoms): 339 to 853 s each on 16 vCPUs (AMD EPYC, Intel Xeon)."]}